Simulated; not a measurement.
{"property": "core-level binding energies and their shifts (XPS)", "surface": "bare MgO(100)", "species": "AlMe2Cl (chlorodimethylaluminium), adsorbed whole. Its Al is bonded to 1 O of the surface; its Cl is bonded to 1 Mg of the surface.", "structure_from": "r²SCAN+rVV10 in our DFT code relaxed it, after a search with a learned potential. It's the lowest structure found in which the adsorbate stays whole, and its reactions, which may lead lower, weren't searched for. In that functional it lies at -2.30 eV from the clean slab and the free adsorbate.", "series": ["Core levels after adsorption of the methylaluminium chlorides on bare MgO(100), changing the number of Cl", "Core levels after adsorption of compounds of Al on bare MgO(100), changing the ligands", "Core levels after adsorption of AlMe2Cl on bare oxides, changing the oxide"], "slab": "The slab was cut from the bulk crystal, with 3 planes, of which the lowest is held. Its back is bare and relaxed. Here its cell has 48 Mg, 48 O, Al, 2 C, 6 H and Cl in all, on 1.41 nm², which makes 0.71 of the added species per nm².", "definition": "A binding energy is the energy that takes one electron out of that atom's core shell, with the other electrons relaxed and the nuclei held, as in the main line of an X-ray photoelectron spectrum (XPS). It counts from the clean face's vacuum level, with the substrate's own lines held where they are on the clean face, as spectra are aligned in practice. A measured spectrum counts from the sample's Fermi level, and so lies several eV lower, so it's the distances between the lines here, the substrate's included, that compare with one. A shift is this line less the other, so that a positive one is a higher binding energy. Its initial-state part is the change in the depth of the shell's Kohn–Sham level without a hole, and its final-state part is the rest, which is negative where the hole is better screened. Satellites, multiplets and vibrations are left out.", "method": "Plane-wave PAW DFT in VASP 6.6.1, in r²SCAN, HSE06 and PBEsol, all on that one structure, with a cutoff of 450 eV, real-space projectors, Gaussian smearing of 0.05 eV, the Γ point, and the Coulomb kernel cut off across the vacuum. The PAW files are Mg_GW, O, Al_GW, C, H and Cl_GW. Each energy is the difference of two self-consistent total energies, with and without the hole (ΔSCF). The hole is spherical and has no spin, and the rest of the core is frozen. The runs have no spin. The electron leaves the slab. Our own classical correction turns the thin slab, with a hole in every cell, into a thick solid with one hole. It treats the hole as a charge in a layered dielectric (after Komsa and Pasquarello, Phys. Rev. Lett. 110, 095505, 2013), whose permittivity is the slab's own answer to a field in r²SCAN. With a hole the bands' fillings are held, with few or no empty bands, so VASP's warnings of too few bands and of their order are expected. The energy is minimised until a step gains under 3 meV, or for at most 16 steps (twice, if those still gain over 30), in PBEsol from the ground state's orbitals, and then in each other functional from the last one's. That aims at the state which grows out of the ground state, though where the hole pulls an empty level down, electrons can drift into it. Charges are Bader's, from critic2, and count the hole's own. They're only a rough guide to a shift, since a hole makes its atom's basin swell, and the border between two atoms of one element moves easily. So a species' gain of Bader electrons overstates what the hole draws from the slab, most of all where its atom is bonded to the surface. A bond here is a distance within about 0.4 Å of the sum of two covalent radii.", "scale": "The calculation gives only differences, so each functional is made to match one measured line of each element, which no shift depends on: Al 2p3/2 at 72.7 eV from the Fermi level in aluminium (as given by Preobrajenski et al., 2021), with HSE06 made to match r²SCAN on AlCl3 gas instead; Cl 2p3/2 at 207.39 eV in HCl gas (as given by Beach, 1985); C 1s at 290.84 eV in CH4 gas (as given by Wang and Chong, 2025); Mg 2p3/2 at 49.5 eV from the Fermi level in magnesium (as given by the X-Ray Data Booklet), with HSE06 made to match r²SCAN on MgCp2 gas instead; O 1s at 539.9 eV in H2O gas (as given by Ozaki et al., 2016). ", "known_errors": "Our lab check was on OH, water and small molecules on oxides, half of them on TiO₂. r²SCAN missed 14 measured shifts between two lines of one element in one sample by 0.30 eV on average, or 11% of their mean size (HSE06 by 0.31 eV and PBEsol by 0.29 eV), and by 1.1 at most, and had the right sign in 14 of the 14 of 0.2 eV or more. It missed 4 distances between lines of unlike elements by 0.34 eV on average, or 0.16% (HSE06 by 0.26 eV and PBEsol by 0.53 eV), and by 0.5 at most. That met our own marks. It had no case like this one, with such a species on this sort of substrate, so these values' errors may be larger. The scale of Al and Mg is set in a metallic crystal, and carries over to other materials less well. On such scales r²SCAN's binding energies of gases were off from measurements by -0.1 to +0.1 eV for Sn, -1.2 to -0.3 eV for Ti, -1.1 to -0.3 eV for Cr, +0.3 to +0.4 eV for Fe and +0.2 to +0.9 eV for Co (at most 0.3%), and no other element was tested. A distance between such a line and another element's has that error too, and shifts between like compounds should be surer. On the molecules by which we chose the PAW files, r²SCAN's shifts differed on average from those of all-electron PySCF, whose whole core relaxes, by 0.15 eV for Al (6%; 6 molecules; 0.09 eV in the final-state part alone), 0.09 eV for Cl (3%; 7 molecules; 0.03 eV in the final-state part alone), 0.05 eV for C (1%; 10 molecules; 0.03 eV in the final-state part alone), 0.29 eV for Mg (12%; 4 molecules; 0.07 eV in the final-state part alone) and 0.03 eV for O (2%; 8 molecules; 0.05 eV in the final-state part alone). In tests on a few insulators and semiconductors, a line moved by 0.03 eV on average and 0.16 at most with the holes twice as far apart, at the same coverage (21 holes, in PBEsol); by 0.03 eV on average and 0.10 at most with a thicker slab (9 holes, in PBEsol); by 0.01 eV on average and 0.08 at most with a finer k-mesh (15 holes, in PBEsol); by 0.03 eV on average and 0.13 at most with a cutoff of 600 eV and exact projectors (9 holes, in r²SCAN). Between our thin slabs of one compound, the distance of the substrate's own lines from each other varies by up to about 0.4 eV (0.7 in SrTiO₃). No shift of a surface species from a free molecule was checked against measurements, and such a one also has the error of the face's vacuum level. The lines are for this coverage, and include the field of the species in the other cells. In three PBEsol tests outside metals, a quarter of the coverage moved a line by 0.14 to 0.37 eV, or 14 to 27% of the species' change to the vacuum level. A line also depends on its structure: bonds 0.02 Å shorter moved one molecule's Hf 4f by 0.22 eV.", "substrate": {"about": "Its own lines are of a hole on one atom near the clean slab's middle, which is only 2 Å under its outermost atoms, moved by their initial-state shifts to the mean of that element's atoms there.", "binding_energy_eV": {"Mg 2p3/2": {"r²SCAN": 53.14, "HSE06": 53.14, "PBEsol": 53.01}, "O 1s": {"r²SCAN": 533.87, "HSE06": 533.69, "PBEsol": 534.04}}, "electronic_permittivity_in_the_slab's_middle_in_r²SCAN": 3.1, "change_of_the_vacuum_level_from_the_clean_face's_in_r²SCAN_eV": 0.68}, "lines": [{"line": "Al 2p3/2", "atom": "Al1", "which_is": "Al in AlMe2Cl, bonded to 2 C and Cl, and to O of the surface", "atoms_like_it_with_itself": 1, "bond_lengths_ang": {"C": [1.97, 1.97], "Cl": [2.22], "surface O": [1.83]}, "height_over_the_clean_face's_outermost_heavy_atom_ang": 2.2, "binding_energy_eV": {"r²SCAN": 77.61, "HSE06": 77.5, "PBEsol": 77.5}, "shifts": [{"from": "free AlMe2Cl's Al bonded to 2 C and Cl", "eV": {"r²SCAN": -2.84, "HSE06": -2.94, "PBEsol": -2.86}, "initial-state_part_in_r²SCAN_eV": -1.67, "final-state_part_in_r²SCAN_eV": -1.17}], "in_r²SCAN": {"bader_charge_without_and_with_the_hole_e": [2.34, 2.47], "species'_gain_of_bader_electrons_with_the_hole": 0.2, "correction_for_the_hole's_images_already_included_eV": 2.2}}, {"line": "Cl 2p3/2", "atom": "Cl2", "which_is": "Cl in AlMe2Cl, bonded to Al, and to Mg of the surface", "atoms_like_it_with_itself": 1, "bond_lengths_ang": {"Al": [2.22], "surface Mg": [2.57]}, "height_over_the_clean_face's_outermost_heavy_atom_ang": 2.6, "binding_energy_eV": {"r²SCAN": 203.35, "HSE06": 203.27, "PBEsol": 203.36}, "shifts": [{"from": "free AlMe2Cl's Cl bonded to Al", "eV": {"r²SCAN": -2.0, "HSE06": -2.06, "PBEsol": -2.0}, "initial-state_part_in_r²SCAN_eV": -0.96, "final-state_part_in_r²SCAN_eV": -1.04}], "in_r²SCAN": {"bader_charge_without_and_with_the_hole_e": [-0.86, -0.04], "species'_gain_of_bader_electrons_with_the_hole": 0.11, "correction_for_the_hole's_images_already_included_eV": 2.23}}, {"line": "C 1s", "atom": "C3", "which_is": "C in AlMe2Cl, bonded to 3 H and Al", "atoms_like_it_with_itself": 2, "bond_lengths_ang": {"H": [1.09, 1.1, 1.1], "Al": [1.97]}, "height_over_the_clean_face's_outermost_heavy_atom_ang": 2.9, "binding_energy_eV": {"r²SCAN": 287.88, "HSE06": 287.87, "PBEsol": 287.95}, "shifts": [{"from": "free AlMe2Cl's C bonded to 3 H and Al", "eV": {"r²SCAN": -2.03, "HSE06": -2.08, "PBEsol": -2.04}, "initial-state_part_in_r²SCAN_eV": -1.02, "final-state_part_in_r²SCAN_eV": -1.01}], "in_r²SCAN": {"bader_charge_without_and_with_the_hole_e": [-0.72, -1.36], "species'_gain_of_bader_electrons_with_the_hole": 0.1, "correction_for_the_hole's_images_already_included_eV": 2.27}}, {"line": "Mg 2p3/2", "atom": "Mg4", "which_is": "surface Mg bonded to 5 O, and to Cl of the species", "atoms_like_it_with_itself": 1, "bond_lengths_ang": {"O": [2.03, 2.11, 2.11, 2.15, 2.24], "species Cl": [2.57]}, "height_over_the_clean_face's_outermost_heavy_atom_ang": 0.1, "binding_energy_eV": {"r²SCAN": 53.78, "HSE06": 53.81, "PBEsol": 53.62}, "shifts": [{"from": "the substrate's own line", "eV": {"r²SCAN": 0.64, "HSE06": 0.67, "PBEsol": 0.61}, "initial-state_part_in_r²SCAN_eV": 0.48, "final-state_part_in_r²SCAN_eV": 0.16}], "in_r²SCAN": {"bader_charge_without_and_with_the_hole_e": [1.68, 2.27], "correction_for_the_hole's_images_already_included_eV": 1.96}}, {"line": "O 1s", "atom": "O5", "which_is": "surface O bonded to 4 Mg, and to Al of the species", "atoms_like_it_with_itself": 1, "bond_lengths_ang": {"Mg": [2.19, 2.19, 2.2, 2.24], "species Al": [1.83]}, "height_over_the_clean_face's_outermost_heavy_atom_ang": 0.3, "binding_energy_eV": {"r²SCAN": 534.92, "HSE06": 534.76, "PBEsol": 535.0}, "shifts": [{"from": "the substrate's own line", "eV": {"r²SCAN": 1.05, "HSE06": 1.07, "PBEsol": 0.96}, "initial-state_part_in_r²SCAN_eV": 1.19, "final-state_part_in_r²SCAN_eV": -0.14}], "in_r²SCAN": {"bader_charge_without_and_with_the_hole_e": [-1.71, -0.99], "correction_for_the_hole's_images_already_included_eV": 2.02}}], "agreement_of_the_functionals": {"shifts_whose_sign_they_agree_on": 5, "shifts_whose_sign_they_disagree_on": 0, "their_mean_span": "0.07 eV, or 4% of the shifts' mean size"}, "clean_face's_top_atoms'_binding_energies_in_r²SCAN_eV": ["O bonded to 5 Mg, 0.0 Å deep: 533.71", "Mg bonded to 5 O, 0.0 Å deep: 53.87"], "structure": {"about": "In Å, with z along the outward normal. The atoms with lines are numbered, and the rest of the species and the slab's nearest atoms follow.", "cell_ang": [[11.866, 0.0, 0.0], [0.0, 11.866, 0.0], [0.0, 0.0, 19.0]], "atoms": ["Al1 0.00 0.00 0.00", "Cl2 -1.54 1.53 0.47", "C3 -0.68 -1.72 0.70", "Mg4 -1.52 1.51 -2.10", "O5 0.05 -0.06 -1.83", "H -1.63 -2.08 0.28", "H -0.88 -1.57 1.76", "H 0.03 -2.55 0.62", "C 1.71 0.70 0.68", "H 2.55 -0.01 0.62", "H 1.56 0.92 1.74", "H 2.08 1.65 0.26", "O -2.95 2.94 -2.20", "O 0.06 2.91 -2.18", "O -2.92 -0.07 -2.18", "O -1.42 1.41 -4.24", "Mg -1.48 -1.60 -2.14", "Mg 1.59 1.47 -2.14", "Mg 1.59 -1.60 -2.20", "Mg 0.04 -0.05 -4.32", "O 0.06 -3.02 -2.19", "O 3.01 -0.07 -2.19", "Mg -1.44 4.40 -2.19", "Mg -4.41 1.43 -2.19", "O 3.03 2.92 -2.16", "O -2.93 -3.04 -2.16", "Mg -2.93 2.91 -4.28", "Mg 0.04 2.91 -4.26", "Mg -2.92 -0.05 -4.26", "O -1.42 -1.52 -4.25", "O 1.51 1.40 -4.25", "O 1.51 -1.52 -4.26", "Mg 4.51 1.42 -2.19", "Mg -1.44 -4.52 -2.19"]}, "run_times": ["the ground state of a slab in VASP, in PBEsol and then r²SCAN and then HSE06, with its answer to a field (106 atoms): 791 s on 16 vCPUs (AMD EPYC).", "a core hole of a slab in VASP, in PBEsol and then r²SCAN and then HSE06, 5 runs (106 atoms): 359 to 496 s each on 16 vCPUs (AMD EPYC, Intel Xeon)."]}